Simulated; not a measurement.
{"formula": "NiV2O6", "space_group": "Pbcn", "property": "lattice thermal conductivity", "of": {"temperature_K": 600}, "method": {"name": "the phonons' Boltzmann equation with three-phonon, four-phonon and isotope scattering but none by spins, and wave-like tunnelling between branches, on forces from r²SCAN+U", "program": "The DFT code, phono3py 4.13 and FourPhonon 1.3, with our own scripts for the force constants", "known_error": "In our test of r²SCAN near 300 K on 7 crystals with such strongly damped phonons, it was typically a factor of 1.4 from the measured value, and mostly too low. None of those was a metal or a magnet, or held hydrogen."}, "notes": ["The crystal is taken as perfectly ordered, and any mixing of its elements on one kind of site, as in a solid solution, would usually lower the conductivity, and greatly if their masses differ widely.", "The conductivity is a mean over directions, for the perfect lattice as it is at 0 K, whether or not that survives to this temperature.", "The force constants were fitted to the forces in 40 randomly displaced supercells, with Born charges found by perturbation theory with PBEsol+U, on the crystal as relaxed in that, with a U of 6.2 eV on Ni and 2.4 eV on V.", "The forces are those of the ferromagnetic state that was calculated, at 0 K. Heat that the spins carry is left out, and so is their scattering of phonons. That scattering would lower the lattice's part, above all where the spins are disordered. In our test at 300 K, MnF₂, MnO and MnTe, and NiO and Fe₂O₃ with a U, came out at 0.7 to 1.4 times their measured conductivities, but Cr₂O₃ at 3.4 times.", "The strongest bonds set the cubic forces' share, which says little of a loosely held atom.", "The carriers' medians are weighted by the heat that each mode carries, and that of the free path needn't be the product of the other two. These medians follow whichever modes still carry the heat, so more scattering can raise them.", "Branches are counted from the lowest at each wavevector.", "The phonons' mesh has 147 wavevectors, and a listed mode's share of the heat is that of all its equivalent wavevectors together. The modes nearest Γ also stand for the longer waves that the mesh misses, so their shares, and those of the lowest frequencies, depend on the mesh.", "Tunnelling between branches is in the conductivity, and is left out of the shares of the heat and of the medians.", "The grains' walls are taken to scatter every phonon. The values by axis within one grain have the bulk crystal's tunnelling.", "An element's sites are numbered in the order in which the structure lists them.", "The heat capacity and the diffusivity too are the vibrations' alone.", "Wavevectors q are in the reciprocal axes of the conventional cell.", "The remaining notes are on the crystal's structure and ground state.", "In our tests on oxides of divalent Mn or Ni, the gap in r²SCAN with a U was mostly too narrow, by up to 1.8 eV.", "r²SCAN+U can choose the wrong magnetic order, or give one to a crystal that really has none."], "caution": "Some of these results are doubtful; see the notes after them.", "values": {"conductivity_W_per_m_K": 3.4, "conductivity_by_axis_W_per_m_K": {"a": 3.1, "b": 2.8, "c": 4.3}, "isotopically_pure_conductivity_W_per_m_K": 3.4, "conductivity_in_100_nm_grains_W_per_m_K": 3.0, "conductivity_by_axis_within_one_100_nm_grain_W_per_m_K": {"a": 2.6, "b": 2.5, "c": 3.9}, "frequency_below_which_heat_is_carried_in_100_nm_grains_cm-1": {"50%": 90, "90%": 288}, "percent_of_heat_by_the_lowest_three_branches_in_100_nm_grains": 49, "lattice_thermal_diffusivity_mm2_per_s": 0.88, "isochoric_heat_capacity_MJ_per_m3_K": 3.83, "heat_carriers": {"median_free_path_nm": 11, "median_speed_km_per_s": 3.7, "median_lifetime_ps": 2.4, "percent_of_heat_capacity_that_carries_half_the_heat": 0.57}, "frequency_below_which_heat_is_carried_cm-1": {"50%": 82, "90%": 254}, "percent_of_heat_by_frequency_cm-1": {"0 to 50": 16, "50 to 100": 45, "100 to 150": 17, "150 to 200": 8, "200 to 250": 4, "250 to 300": 2, "300 to 350": 2, "350 to 400": 1, "over 400": 5}, "percent_of_heat_by_branch": {"1": 22, "2": 19, "3": 12, "4": 13, "5": 6, "6": 2, "7 to 108": 25}, "modes_that_carry_the_most_heat": [{"branch": 4, "at": "q = (1/3, 0, 0)", "equivalent_wavevectors": 2, "frequency_cm-1": 61, "speed_km_per_s": 7.2, "lifetime_ps": 8.9, "percent_of_heat": 5.5}, {"branch": 1, "at": "q = (1/3, 1/7, 0)", "equivalent_wavevectors": 4, "frequency_cm-1": 46, "speed_km_per_s": 3.7, "lifetime_ps": 17, "percent_of_heat": 5.0}, {"branch": 1, "at": "q = (1/3, 0, 1/7)", "equivalent_wavevectors": 4, "frequency_cm-1": 50, "speed_km_per_s": 3.9, "lifetime_ps": 12, "percent_of_heat": 4.0}, {"branch": 3, "at": "q = (0, 1/7, 0)", "equivalent_wavevectors": 2, "frequency_cm-1": 62, "speed_km_per_s": 7.0, "lifetime_ps": 5.5, "percent_of_heat": 3.1}, {"branch": 3, "at": "q = (0, 0, 1/7)", "equivalent_wavevectors": 2, "frequency_cm-1": 77, "speed_km_per_s": 7.7, "lifetime_ps": 3.6, "percent_of_heat": 3.1}, {"branch": 2, "at": "q = (1/3, 0, 0)", "equivalent_wavevectors": 2, "frequency_cm-1": 40, "speed_km_per_s": 4.8, "lifetime_ps": 10, "percent_of_heat": 2.9}, {"branch": 5, "at": "q = (1/3, 0, 1/7)", "equivalent_wavevectors": 4, "frequency_cm-1": 102, "speed_km_per_s": 7.5, "lifetime_ps": 2.1, "percent_of_heat": 2.7}, {"branch": 1, "at": "q = (0, 0, 1/7)", "equivalent_wavevectors": 2, "frequency_cm-1": 43, "speed_km_per_s": 4.4, "lifetime_ps": 9.5, "percent_of_heat": 2.6}], "heat_capacity_weighted_anharmonic_linewidth_percent_of_frequency": 4.6, "cubic_forces_at_classical_thermal_displacements_percent_of_harmonic": 20, "four_phonon_percent_of_heat_carrying_phonons_scattering": 9, "tunnelling_percent_of_conductivity": 31}, "structure": {"cell": {"a": 13.381, "b": 5.531, "c": 4.788}, "sites": [["Ni", "4c", 0, 0.1622, 0.25], ["V", "8d", 0.1618, 0.319, 0.7441], ["O", "8d", 0.0829, 0.1254, 0.9004], ["O", "8d", 0.0966, 0.3944, 0.4389], ["O", "8d", 0.2463, 0.367, 0.0913]], "relaxed_in": "r²SCAN+U (U = 2.4 eV on Ni and 1 eV on V)", "starting_structure": "a calculated one from the Materials Cloud three-dimensional crystals database, as copied in the data set Massive Atomic Diversity"}, "ground_state": {"method": "r²SCAN+U", "program": "dft", "energy_above_hull_meV_per_atom": 7, "magnetic_order": "ferromagnetic", "kind_of_order_is_decided_in_this_method": false}, "notes_on_the_results": {"notes": ["The conductivity would be 7% higher without four-phonon scattering, and unchanged in the relaxation-time approximation.", "Our own correction for the longest sound waves, which phono3py's mesh samples poorly, gives 12% of the conductivity.", "Tunnelling isn't calculated again for the mean values without four-phonon scattering, with one isotope of each element and in grains, but is held at 1.0 W/(m K).", "By the fitted force constants, the lowest optical mode at Γ is 75 cm⁻¹, moving the atoms mostly along b, with 37% of its kinetic energy on Ni, 32% on O (18% on O1 and 12% on O2) and 31% on V; and the lowest mode of the waves that double the cell, at q = (1/2, 0, 0), is 42 cm⁻¹, moving the atoms mostly along b, with 40% of its kinetic energy on V, 36% on O (13% on O1 and 12% on O2) and 24% on Ni.", "At 600 K its phonons are strongly damped. Heat then also shifts their frequencies, which is left out, and can change the value by a third or more.", "A separate calculation of its harmonic spectrum, by frozen waves, found no imaginary mode at its own wavevectors.", "The remaining notes are on the crystal's structure and ground state.", "Another structure of this formula, a measured one (COD 2002496) in space group P-1, lies 7 meV per atom below the crystal.", "The magnetic order is undecided, since the lowest states are too close to rank with confidence."]}, "run_times": {"this_property": ["Drawing of randomly displaced supercells: 4 s on 4 vCPUs (AMD EPYC).", "r²SCAN+U single point, 44 runs (spin-polarised): from 32 s (108 atoms, 3 k-points) to 4.5 min (180 atoms, 2×2×2 k-mesh) on 16 vCPUs (AMD EPYC), summing to 55 min.", "PBEsol+U single point (36 atoms, 24 k-points, spin-polarised): 56 s on 4 vCPUs (AMD EPYC).", "PBEsol+U single point (36 atoms, 120 k-points, spin-polarised): 27 s on 16 vCPUs (AMD EPYC).", "PBEsol+U relaxation (36 atoms, 24 k-points, spin-polarised, 7 steps): 25 s on 16 vCPUs (AMD EPYC).", "PBEsol+U single point with band energies, 3 runs (36 atoms, 120 k-points, spin-polarised): from 42 s (bands at 53 k-points) to 49 s (bands at 78 k-points) on 16 vCPUs (AMD EPYC), summing to 2.2 min.", "PBEsol+U DFPT permittivity and Born charges with their ground state (36 atoms, 48 k-points, 192-point k-mesh for the field's response in a reduced basis, spin-polarised): 16 min on 16 vCPUs (AMD EPYC).", "phono3py and FourPhonon, phonon Boltzmann transport with three-phonon scattering and randomly sampled four-phonon processes, after a fit of force constants to given forces (36 atoms, 147 three-phonon q-points): 7.4 min on 16 vCPUs (AMD EPYC).", "Together these used 22 vCPU-hours."]}}